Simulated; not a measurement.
{"formula": "MgRh4Zn2Sn", "space_group": "R-3m", "property": "electric field gradients and quadrupole couplings", "method": {"name": "r²SCAN", "program": "dft", "known_error": "In our tests on 74 crystals, 83 quadrupole couplings of various elements lay typically 10% from the measured ones, and within 25% four times in five, though small ones can be far off."}, "notes": ["The gradients are for atoms at rest. Vzz is the tensor's principal value of largest size. A coupling is the size of eQVzz/h, for the isotope's tabulated quadrupole moment Q (Stone, IAEA, INDC(NDS)-0833, 2021). A site's number counts its element's sites in the structure's order.", "Spin–orbit coupling is left out, which can move the gradients at and beside Sn. In our tests it moved some heavy elements' by next to nothing, and Bi's in Bi₂Se₃ by over half."], "caution": "Some of these results are doubtful; see the notes after them.", "structure": {"cell": {"a": 4.337, "c": 21.281}, "sites": [["Mg", "3a", 0, 0, 0], ["Rh", "6c", 0, 0, 0.126], ["Rh", "6c", 0, 0, 0.3765], ["Zn", "6c", 0, 0, 0.255], ["Sn", "3b", 0, 0, 0.5]], "relaxed_in": "r²SCAN", "starting_structure": "a calculated one from the Alexandria database"}, "values": {"sites": {"Mg": {"Vzz_1e21_V_per_m2": 0.01}, "Rh1": {"Vzz_1e21_V_per_m2": -0.93, "asymmetry": 0.0}, "Rh2": {"Vzz_1e21_V_per_m2": 0.77, "asymmetry": 0.0}, "Zn": {"Vzz_1e21_V_per_m2": 0.61, "asymmetry": 0.0, "Vzz_axis": "along c (towards a neighbouring Rh)", "isotope": "67Zn", "quadrupole_coupling_size_MHz": 1.8, "highest_NQR_line_MHz": 0.54}, "Sn": {"Vzz_1e21_V_per_m2": -1.16, "asymmetry": 0.0}}}, "ground_state": {"method": "r²SCAN", "program": "dft", "energy_above_hull_meV_per_atom": 11, "magnetic_order": "none"}, "notes_on_the_results": {"notes": ["At Mg, Rh1, Rh2 and Sn, a coarser mesh of k-points may change the gradient by up to a quarter, or by 0.04 × 10²¹ V/m² where it is small.", "At Mg the asymmetry comes out as 0.00, and 25Mg's coupling and highest NQR line as 0.063 and 0.019 MHz. Only Vzz is given as a value, and it shows only that the gradient is near zero, since in a metal so small a one may be mostly the k-mesh's noise."]}, "run_times": {"this_property": ["r²SCAN single point with electric field gradients (8 atoms, 4,000 k-points): 22 s on 16 vCPUs (AMD EPYC).", "r²SCAN single point with electric field gradients (8 atoms, 1,728 k-points): 34 s on 4 vCPUs (AMD EPYC).", "Together these used 8.1 vCPU-minutes."]}}